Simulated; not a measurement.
{"material": "amorphous Be₀.₆Ta₀.₄O₁.₆ on GaN", "family": "amorphous insulators on GaN and silicon carbide", "design": {"channel": "GaN", "host": "Be", "guest": "Ta", "share": 0.4, "nitrogen": 0}, "what": "one periodic stack of amorphous Be₀.₆Ta₀.₄O₁.₆ and GaN(0001), with two interfaces", "formula": "Be27Ga120Ta18H18N120O81", "method": "Quenched from the melt with the learned potential PET-MAD, and partly relaxed in r²SCAN with the channel's inner planes held. The barriers use this stack's line-up, HSE06 edges for the channel, and dielectric-dependent PBE0 edges for the vibrating glass. The channel is two mirrored halves, whose backs are capped with hydrogen and face each other across a gap.", "check_against_measurements": {"summary": "Barriers for holes were compared with 18 photoemission values from three groups, mostly of simple oxides on GaN. A change of insulator within one group's values was 0.63 eV off, against 1.03 eV for predicting no change, but among the metal oxides alone it was hardly better than predicting no change. Barriers for electrons failed the same check (1.6 eV off, no better than no change), and oxynitrides, the interface's own dipole and the other properties are unchecked.", "properties": {"barrier for holes": {"bar": "missed, with an error in a change of 0.63 eV, where 0.5 was allowed and predicting no change gives 1.03", "least_change_taken_as_resolved": "0.65 eV"}}, "failed": {"barrier for electrons": "an error in a change of 1.63 eV, against a bar of 0.50 and 1.60 for predicting no change"}}, "known_limit": "Against 12 measured cases on GaN and SiC, ten of this method's conduction edges were within about 0.8 eV, as often high as low. MgO's was about 3 eV too low, and that of an oxide of Al and Ti 1.5 eV too high. So a change in the barrier for electrons between insulators was no better than predicting none.", "caveats": ["By our own rule, a cell is partly crystallised if its cations' strongest Bragg peak is over half a perfect crystal's. Glassy ones have 0.15 to 0.4 of it, and some lie between.", "The hybrid's gaps of these glasses can miss those of real films by about 2 eV either way. Silica's is 9.9 eV against a measured 8.9 (Afanas'ev and Stesmans, 2000), and MgO's barriers on GaN are 2.3 eV for holes and 0.1 for electrons, against a measured 1.2 and 2.8 (Supardan and colleagues, 2019)."], "quench_ps": 14.1, "partly_crystallised": false, "strongest_bragg_peak_of_the_cations": 0.194, "barriers_ev": {"electrons": 1.684, "holes": 1.384}, "r2scan_gap_at_one_k_point_ev": 2.262, "largest_force_left_ev_angstrom": 0.07, "structure_from_learned_potential": {"lattice_angstrom": [[9.567, 5.524, 0.0], [-9.567, 5.524, 0.0], [0.0, 0.0, 45.765]], "sites_fractional": [["Ga", 0.0009, 0.4957, 0.6116], ["Ga", 0.1634, 0.8281, 0.614], ["Ga", 0.9938, 0.9927, 0.6113], ["Ga", 0.1593, 0.3246, 0.6139], ["Ga", 0.3326, 0.6685, 0.6129], ["Ga", 0.3219, 0.1579, 0.6175], ["Ga", 0.4947, 0.4953, 0.6132], ["Ga", 0.6613, 0.8287, 0.6135], ["Ga", 0.4975, 0.0004, 0.6101], ["Ga", 0.6673, 0.3356, 0.6152], ["Ga", 0.8324, 0.6632, 0.6092], ["Ga", 0.829, 0.1671, 0.612], ["N", 0.1641, 0.6639, 0.5981], ["N", 0.3265, 0.9976, 0.5996], ["N", 0.1622, 0.1613, 0.5989], ["N", 0.328, 0.4962, 0.6006], ["N", 0.499, 0.8324, 0.5983], ["N", 0.494, 0.3255, 0.6016], ["N", 0.6617, 0.6621, 0.5985], ["N", 0.8272, 0.9977, 0.5996], ["N", 0.6628, 0.1693, 0.5985], ["N", 0.833, 0.4956, 0.5985], ["N", 1.0, 0.8297, 0.598], ["N", 0.9984, 0.3294, 0.5981], ["Ga", 0.1665, 0.6668, 0.5562], ["Ga", 0.3313, 0.0002, 0.5569], ["Ga", 0.1672, 0.1664, 0.5568], ["Ga", 0.3323, 0.4993, 0.5571], ["Ga", 0.4999, 0.8329, 0.556], ["Ga", 0.4988, 0.331, 0.5578], ["Ga", 0.6653, 0.6661, 0.5561], ["Ga", 0.8323, 0.9997, 0.5566], ["Ga", 0.6664, 0.1678, 0.5561], ["Ga", 0.8332, 0.4984, 0.556], ["Ga", 0.0013, 0.8334, 0.5558], ["Ga", 0.0005, 0.3329, 0.556], ["N", 0.0, 0.5, 0.5423], ["N", 0.1667, 0.8333, 0.5423], ["N", 0.0, 0.0, 0.5423], ["N", 0.1667, 0.3333, 0.5423], ["N", 0.3333, 0.6667, 0.5423], ["N", 0.3333, 0.1667, 0.5423], ["N", 0.5, 0.5, 0.5423], ["N", 0.6667, 0.8333, 0.5423], ["N", 0.5, 0.0, 0.5423], ["N", 0.6667, 0.3333, 0.5423], ["N", 0.8333, 0.6667, 0.5423], ["N", 0.8333, 0.1667, 0.5423], ["Ga", 0.0, 0.5, 0.4996], ["Ga", 0.1667, 0.8333, 0.4996], ["Ga", 0.0, 0.0, 0.4996], ["Ga", 0.1667, 0.3333, 0.4996], ["Ga", 0.3333, 0.6667, 0.4996], ["Ga", 0.3333, 0.1667, 0.4996], ["Ga", 0.5, 0.5, 0.4996], ["Ga", 0.6667, 0.8333, 0.4996], ["Ga", 0.5, 0.0, 0.4996], ["Ga", 0.6667, 0.3333, 0.4996], ["Ga", 0.8333, 0.6667, 0.4996], ["Ga", 0.8333, 0.1667, 0.4996], ["N", 0.1667, 0.6667, 0.4856], ["N", 0.3333, 1.0, 0.4856], ["N", 0.1667, 0.1667, 0.4856], ["N", 0.3333, 0.5, 0.4856], ["N", 0.5, 0.8333, 0.4856], ["N", 0.5, 0.3333, 0.4856], ["N", 0.6667, 0.6667, 0.4856], ["N", 0.8333, 1.0, 0.4856], ["N", 0.6667, 0.1667, 0.4856], ["N", 0.8333, 0.5, 0.4856], ["N", 0.0, 0.8333, 0.4856], ["N", 1.0, 0.3333, 0.4856], ["Ga", 0.1667, 0.6667, 0.4428], ["Ga", 0.3333, 1.0, 0.4428], ["Ga", 0.1667, 0.1667, 0.4428], ["Ga", 0.3333, 0.5, 0.4428], ["Ga", 0.5, 0.8333, 0.4428], ["Ga", 0.5, 0.3333, 0.4428], ["Ga", 0.6667, 0.6667, 0.4428], ["Ga", 0.8333, 1.0, 0.4428], ["Ga", 0.6667, 0.1667, 0.4428], ["Ga", 0.8333, 0.5, 0.4428], ["Ga", 0.0, 0.8333, 0.4428], ["Ga", 1.0, 0.3333, 0.4428], ["N", 0.0, 0.5, 0.4288], ["N", 0.1667, 0.8333, 0.4288], ["N", 0.0, 0.0, 0.4288], ["N", 0.1667, 0.3333, 0.4288], ["N", 0.3333, 0.6667, 0.4288], ["N", 0.3333, 0.1667, 0.4288], ["N", 0.5, 0.5, 0.4288], ["N", 0.6667, 0.8333, 0.4288], ["N", 0.5, 0.0, 0.4288], ["N", 0.6667, 0.3333, 0.4288], ["N", 0.8333, 0.6667, 0.4288], ["N", 0.8333, 0.1667, 0.4288], ["Ga", 0.0, 0.5, 0.3861], ["Ga", 0.1667, 0.8333, 0.3861], ["Ga", 0.0, 0.0, 0.3861], ["Ga", 0.1667, 0.3333, 0.3861], ["Ga", 0.3333, 0.6667, 0.3861], ["Ga", 0.3333, 0.1667, 0.3861], ["Ga", 0.5, 0.5, 0.3861], ["Ga", 0.6667, 0.8333, 0.3861], ["Ga", 0.5, 0.0, 0.3861], ["Ga", 0.6667, 0.3333, 0.3861], ["Ga", 0.8333, 0.6667, 0.3861], ["Ga", 0.8333, 0.1667, 0.3861], ["N", 0.1667, 0.6667, 0.3721], ["N", 0.3333, 1.0, 0.3721], ["N", 0.1667, 0.1667, 0.3721], ["N", 0.3333, 0.5, 0.3721], ["N", 0.5, 0.8333, 0.3721], ["N", 0.5, 0.3333, 0.3721], ["N", 0.6667, 0.6667, 0.3721], ["N", 0.8333, 1.0, 0.3721], ["N", 0.6667, 0.1667, 0.3721], ["N", 0.8333, 0.5, 0.3721], ["N", 0.0, 0.8333, 0.3721], ["N", 1.0, 0.3333, 0.3721], ["H", 0.3333, 1.0, 0.3498], ["H", 0.1667, 0.1667, 0.3498], ["H", 0.3333, 0.5, 0.3498], ["H", 0.5, 0.8333, 0.3498], ["H", 0.6667, 0.6667, 0.3498], ["H", 0.6667, 0.1667, 0.3498], ["H", 0.8333, 0.5, 0.3498], ["H", 0.0, 0.8333, 0.3498], ["H", 1.0, 0.3333, 0.3498], ["Ga", 0.998, 0.4994, 0.0018], ["Ga", 0.1639, 0.8344, 0.0008], ["Ga", 0.9994, 0.9998, 0.0031], ["Ga", 0.1654, 0.3351, 0.0003], ["Ga", 0.3331, 0.6647, 0.9992], ["Ga", 0.3369, 0.1683, 0.0006], ["Ga", 0.5045, 0.5031, 0.9997], ["Ga", 0.6679, 0.8356, 0.0009], ["Ga", 0.4911, 0.9932, 0.9978], ["Ga", 0.6662, 0.3377, 0.9995], ["Ga", 0.8336, 0.6688, 0.0001], ["Ga", 0.8322, 0.1648, 0.0009], ["N", 0.1673, 0.6678, 0.0133], ["N", 0.331, 0.9984, 0.0143], ["N", 0.1687, 0.1696, 0.0133], ["N", 0.3342, 0.4998, 0.0134], ["N", 0.4985, 0.8327, 0.0131], ["N", 0.4995, 0.3359, 0.0149], ["N", 0.6685, 0.6696, 0.0149], ["N", 0.832, 0.0013, 0.0154], ["N", 0.6617, 0.1635, 0.0116], ["N", 0.8333, 0.5032, 0.0143], ["N", 0.9987, 0.8322, 0.0154], ["N", 0.9979, 0.3312, 0.015], ["Ga", 0.1672, 0.6671, 0.0565], ["Ga", 0.3334, 0.9999, 0.0567], ["Ga", 0.1678, 0.1677, 0.0567], ["Ga", 0.3341, 0.5002, 0.0563], ["Ga", 0.4998, 0.8335, 0.0562], ["Ga", 0.5002, 0.3342, 0.0568], ["Ga", 0.6671, 0.6668, 0.0569], ["Ga", 0.8327, 1.0, 0.0575], ["Ga", 0.6654, 0.1661, 0.0557], ["Ga", 0.8329, 0.5006, 0.0568], ["Ga", 0.9995, 0.8323, 0.0574], ["Ga", 0.9999, 0.3327, 0.0572], ["N", 0.0, 0.5, 0.0707], ["N", 0.1667, 0.8333, 0.0707], ["N", 0.0, 0.0, 0.0707], ["N", 0.1667, 0.3333, 0.0707], ["N", 0.3333, 0.6667, 0.0707], ["N", 0.3333, 0.1667, 0.0707], ["N", 0.5, 0.5, 0.0707], ["N", 0.6667, 0.8333, 0.0707], ["N", 0.5, 0.0, 0.0707], ["N", 0.6667, 0.3333, 0.0707], ["N", 0.8333, 0.6667, 0.0707], ["N", 0.8333, 0.1667, 0.0707], ["Ga", 0.0, 0.5, 0.1135], ["Ga", 0.1667, 0.8333, 0.1135], ["Ga", 0.0, 0.0, 0.1135], ["Ga", 0.1667, 0.3333, 0.1135], ["Ga", 0.3333, 0.6667, 0.1135], ["Ga", 0.3333, 0.1667, 0.1135], ["Ga", 0.5, 0.5, 0.1135], ["Ga", 0.6667, 0.8333, 0.1135], ["Ga", 0.5, 0.0, 0.1135], ["Ga", 0.6667, 0.3333, 0.1135], ["Ga", 0.8333, 0.6667, 0.1135], ["Ga", 0.8333, 0.1667, 0.1135], ["N", 0.1667, 0.6667, 0.1275], ["N", 0.3333, 1.0, 0.1275], ["N", 0.1667, 0.1667, 0.1275], ["N", 0.3333, 0.5, 0.1275], ["N", 0.5, 0.8333, 0.1275], ["N", 0.5, 0.3333, 0.1275], ["N", 0.6667, 0.6667, 0.1275], ["N", 0.8333, 1.0, 0.1275], ["N", 0.6667, 0.1667, 0.1275], ["N", 0.8333, 0.5, 0.1275], ["N", 0.0, 0.8333, 0.1275], ["N", 1.0, 0.3333, 0.1275], ["Ga", 0.1667, 0.6667, 0.1702], ["Ga", 0.3333, 1.0, 0.1702], ["Ga", 0.1667, 0.1667, 0.1702], ["Ga", 0.3333, 0.5, 0.1702], ["Ga", 0.5, 0.8333, 0.1702], ["Ga", 0.5, 0.3333, 0.1702], ["Ga", 0.6667, 0.6667, 0.1702], ["Ga", 0.8333, 1.0, 0.1702], ["Ga", 0.6667, 0.1667, 0.1702], ["Ga", 0.8333, 0.5, 0.1702], ["Ga", 0.0, 0.8333, 0.1702], ["Ga", 1.0, 0.3333, 0.1702], ["N", 0.0, 0.5, 0.1842], ["N", 0.1667, 0.8333, 0.1842], ["N", 0.0, 0.0, 0.1842], ["N", 0.1667, 0.3333, 0.1842], ["N", 0.3333, 0.6667, 0.1842], ["N", 0.3333, 0.1667, 0.1842], ["N", 0.5, 0.5, 0.1842], ["N", 0.6667, 0.8333, 0.1842], ["N", 0.5, 0.0, 0.1842], ["N", 0.6667, 0.3333, 0.1842], ["N", 0.8333, 0.6667, 0.1842], ["N", 0.8333, 0.1667, 0.1842], ["Ga", 0.0, 0.5, 0.227], ["Ga", 0.1667, 0.8333, 0.227], ["Ga", 0.0, 0.0, 0.227], ["Ga", 0.1667, 0.3333, 0.227], ["Ga", 0.3333, 0.6667, 0.227], ["Ga", 0.3333, 0.1667, 0.227], ["Ga", 0.5, 0.5, 0.227], ["Ga", 0.6667, 0.8333, 0.227], ["Ga", 0.5, 0.0, 0.227], ["Ga", 0.6667, 0.3333, 0.227], ["Ga", 0.8333, 0.6667, 0.227], ["Ga", 0.8333, 0.1667, 0.227], ["N", 0.1667, 0.6667, 0.241], ["N", 0.3333, 1.0, 0.241], ["N", 0.1667, 0.1667, 0.241], ["N", 0.3333, 0.5, 0.241], ["N", 0.5, 0.8333, 0.241], ["N", 0.5, 0.3333, 0.241], ["N", 0.6667, 0.6667, 0.241], ["N", 0.8333, 1.0, 0.241], ["N", 0.6667, 0.1667, 0.241], ["N", 0.8333, 0.5, 0.241], ["N", 0.0, 0.8333, 0.241], ["N", 1.0, 0.3333, 0.241], ["H", 0.3333, 1.0, 0.2633], ["H", 0.1667, 0.1667, 0.2633], ["H", 0.3333, 0.5, 0.2633], ["H", 0.5, 0.8333, 0.2633], ["H", 0.6667, 0.6667, 0.2633], ["H", 0.6667, 0.1667, 0.2633], ["H", 0.8333, 0.5, 0.2633], ["H", 0.0, 0.8333, 0.2633], ["H", 1.0, 0.3333, 0.2633], ["O", 0.925, 0.5338, 0.7014], ["O", 0.8138, 0.2163, 0.6495], ["O", 0.1282, 0.8399, 0.9607], ["O", 0.9341, 0.6711, 0.7785], ["O", 0.1021, 0.1199, 0.6985], ["Ta", 0.569, 0.1092, 0.8359], ["Ta", 0.1791, 0.5594, 0.8279], ["Be", 0.4206, 0.0749, 0.9436], ["O", 0.0715, 0.4177, 0.7476], ["O", 0.6854, 0.6064, 0.7521], ["O", 0.6915, 0.3904, 0.8029], ["O", 0.328, 0.6585, 0.9583], ["Be", 0.9615, 0.1279, 0.7069], ["Ta", 0.5125, 0.3333, 0.9338], ["O", 0.6928, 0.5888, 0.8274], ["O", 0.3736, 0.1695, 0.9615], ["O", 0.1811, 0.024, 0.8235], ["Be", 0.5696, 0.0328, 0.778], ["O", 0.259, 0.4702, 0.6971], ["O", 0.9853, 0.971, 0.6515], ["O", 0.6824, 0.4687, 0.7085], ["O", 0.4351, 0.9512, 0.9578], ["Ta", 0.6743, 0.5594, 0.6758], ["O", 0.6464, 0.0313, 0.8078], ["Ta", 0.8747, 0.2658, 0.7432], ["O", 0.2637, 0.7207, 0.8067], ["O", 0.9142, 0.22, 0.7872], ["O", 0.4913, 0.1709, 0.9171], ["O", 0.3769, 0.3647, 0.9161], ["O", 0.3907, 0.3118, 0.8023], ["Be", 0.2509, 0.3225, 0.8004], ["Be", 0.0957, 0.3485, 0.8841], ["Be", 0.5028, 0.7961, 0.7505], ["O", 0.0256, 0.4955, 0.6526], ["Be", 0.5847, 0.6479, 0.7368], ["O", 0.9748, 0.2168, 0.9044], ["O", 0.8403, 0.4854, 0.8584], ["Be", 0.7085, 0.3227, 0.7759], ["Ta", 0.8354, 0.5141, 0.8982], ["O", 0.1287, 0.2734, 0.6528], ["Ta", 0.0008, 0.8524, 0.937], ["O", 0.3978, 0.6272, 0.7476], ["Be", 0.3002, 0.811, 0.7774], ["O", 0.1556, 0.3656, 0.9597], ["Be", 0.1283, 0.3521, 0.6808], ["O", 0.1882, 0.6939, 0.7536], ["Be", 0.2495, 0.6278, 0.8966], ["O", 0.4395, 0.4284, 0.8589], ["O", 0.6587, 0.362, 0.961], ["Ta", 0.2841, 0.145, 0.7052], ["Be", 0.3764, 0.8037, 0.9417], ["O", 0.0486, 0.4111, 0.8593], ["Ta", 0.6646, 0.8431, 0.6944], ["O", 0.5057, 0.4907, 0.6539], ["Be", 0.0437, 0.9211, 0.8382], ["Ta", 0.5393, 0.4012, 0.8303], ["O", 0.8285, 0.7005, 0.9588], ["Be", 0.675, 0.6828, 0.9557], ["O", 0.4585, 0.8893, 0.7659], ["O", 0.5435, 0.5351, 0.9603], ["O", 0.9596, 0.7006, 0.9085], ["O", 0.146, 0.1831, 0.7853], ["Be", 0.3367, 0.3534, 0.8842], ["O", 0.4735, 0.9614, 0.8606], ["O", 0.1303, 0.9987, 0.9098], ["O", 0.4523, 0.0949, 0.802], ["Ta", 0.3617, 0.8751, 0.6761], ["Be", 0.1155, 0.1216, 0.6621], ["O", 0.78, 0.2278, 0.8388], ["Be", 0.1597, 0.6397, 0.6615], ["O", 0.6466, 0.8091, 0.6532], ["O", 0.8358, 0.678, 0.6494], ["O", 0.3456, 0.779, 0.9088], ["O", 0.8762, 0.9417, 0.9166], ["O", 0.3182, 0.6904, 0.6521], ["Be", 0.7997, 0.1584, 0.8102], ["O", 0.1914, 0.6776, 0.6978], ["O", 0.8582, 0.1522, 0.9593], ["Ta", 0.8489, 0.3522, 0.6769], ["O", 0.2656, 0.1302, 0.6566], ["Be", 0.2511, 0.51, 0.9434], ["O", 0.3284, 0.9955, 0.6997], ["O", 0.1775, 0.2629, 0.8774], ["O", 0.5463, 0.6067, 0.702], ["O", 0.9842, 0.5027, 0.8171], ["O", 0.7539, 0.2465, 0.7104], ["Ta", 0.2751, 0.0869, 0.7887], ["Be", 0.0102, 0.1687, 0.7734], ["Ta", 0.9755, 0.3241, 0.9391], ["O", 0.6406, 0.8124, 0.7379], ["O", 0.4836, 0.0013, 0.65], ["O", 0.2386, 0.4469, 0.8112], ["O", 0.6915, 0.8352, 0.9605], ["Be", 0.0534, 0.6769, 0.7056], ["O", 0.8309, 0.426, 0.7552], ["Be", 0.4028, 0.4719, 0.6914], ["O", 0.9858, 0.2953, 0.6975], ["Ta", 0.03, 0.0755, 0.8914], ["O", 0.9761, 0.463, 0.9627], ["O", 0.9419, 0.1346, 0.7415], ["Ta", 0.2241, 0.5707, 0.7307], ["Ta", 0.8681, 0.597, 0.8164], ["O", 0.2089, 0.9016, 0.7756], ["O", 0.5484, 0.2582, 0.8516], ["O", 0.7974, 0.7586, 0.6931], ["Be", 0.9063, 0.3834, 0.8453], ["O", 0.8143, 0.0162, 0.6946], ["O", 0.279, 0.6647, 0.8634], ["Be", 0.0889, 0.7649, 0.7599], ["O", 0.9721, 0.9858, 0.8568], ["O", 0.6581, 0.4731, 0.9066], ["Be", 0.3783, 0.8224, 0.8759], ["O", 0.979, 0.7616, 0.8353], ["Ta", 0.8278, 0.5814, 0.738], ["Be", 0.8349, 0.969, 0.9486], ["O", 0.2951, 0.1384, 0.746], ["O", 0.7106, 0.396, 0.6557], ["O", 0.3975, 0.3314, 0.7003], ["O", 0.1721, 0.4845, 0.9126], ["O", 0.4907, 0.8504, 0.6989], ["O", 0.9784, 0.9847, 0.9634], ["O", 0.1678, 0.7961, 0.6543], ["Be", 0.8929, 0.826, 0.6649], ["O", 0.6819, 0.1798, 0.7638], ["O", 0.8689, 0.3788, 0.9129], ["O", 0.0102, 0.7502, 0.7288]]}, "structure_after_r2scan": {"lattice_angstrom": [[9.567, 5.524, 0.0], [-9.567, 5.524, 0.0], [0.0, 0.0, 45.765]], "sites_fractional": [["Ga", 0.0044, 0.4978, 0.6119], ["Ga", 0.1666, 0.8298, 0.6142], ["Ga", 0.9974, 0.9952, 0.6115], ["Ga", 0.1633, 0.3271, 0.6139], ["Ga", 0.3361, 0.6703, 0.6127], ["Ga", 0.3263, 0.1608, 0.6172], ["Ga", 0.4999, 0.498, 0.6128], ["Ga", 0.6646, 0.831, 0.6133], ["Ga", 0.5006, 0.0021, 0.6101], ["Ga", 0.6708, 0.3378, 0.6154], ["Ga", 0.8357, 0.6657, 0.6093], ["Ga", 0.8324, 0.1694, 0.6122], ["N", 0.1671, 0.6657, 0.5981], ["N", 0.3294, 0.9991, 0.5996], ["N", 0.1657, 0.1633, 0.5989], ["N", 0.332, 0.4983, 0.6006], ["N", 0.5022, 0.8344, 0.5982], ["N", 0.4979, 0.3275, 0.6013], ["N", 0.6659, 0.6652, 0.5983], ["N", 0.8309, 0.0002, 0.5997], ["N", 0.6662, 0.1714, 0.5987], ["N", 0.8364, 0.498, 0.5987], ["N", 0.0033, 0.8321, 0.5981], ["N", 0.0018, 0.3315, 0.5982], ["Ga", 0.1666, 0.667, 0.5562], ["Ga", 0.3316, 0.0003, 0.557], ["Ga", 0.1675, 0.1667, 0.5568], ["Ga", 0.3327, 0.4995, 0.5571], ["Ga", 0.5003, 0.8332, 0.556], ["Ga", 0.4993, 0.3311, 0.5577], ["Ga", 0.666, 0.6666, 0.556], ["Ga", 0.8328, 0.0001, 0.5566], ["Ga", 0.6668, 0.1682, 0.5563], ["Ga", 0.8336, 0.4987, 0.5562], ["Ga", 0.0016, 0.8337, 0.5559], ["Ga", 0.0008, 0.3332, 0.5561], ["N", 0.0, 0.5, 0.5423], ["N", 0.1667, 0.8333, 0.5423], ["N", 0.0, 0.0, 0.5423], ["N", 0.1667, 0.3333, 0.5423], ["N", 0.3333, 0.6667, 0.5423], ["N", 0.3333, 0.1667, 0.5423], ["N", 0.5, 0.5, 0.5423], ["N", 0.6667, 0.8333, 0.5423], ["N", 0.5, 0.0, 0.5423], ["N", 0.6667, 0.3333, 0.5423], ["N", 0.8333, 0.6667, 0.5423], ["N", 0.8333, 0.1667, 0.5423], ["Ga", 0.0, 0.5, 0.4996], ["Ga", 0.1667, 0.8333, 0.4996], ["Ga", 0.0, 0.0, 0.4996], ["Ga", 0.1667, 0.3333, 0.4996], ["Ga", 0.3333, 0.6667, 0.4996], ["Ga", 0.3333, 0.1667, 0.4996], ["Ga", 0.5, 0.5, 0.4996], ["Ga", 0.6667, 0.8333, 0.4996], ["Ga", 0.5, 0.0, 0.4996], ["Ga", 0.6667, 0.3333, 0.4996], ["Ga", 0.8333, 0.6667, 0.4996], ["Ga", 0.8333, 0.1667, 0.4996], ["N", 0.1667, 0.6667, 0.4856], ["N", 0.3333, 1.0, 0.4856], ["N", 0.1667, 0.1667, 0.4856], ["N", 0.3333, 0.5, 0.4856], ["N", 0.5, 0.8333, 0.4856], ["N", 0.5, 0.3333, 0.4856], ["N", 0.6667, 0.6667, 0.4856], ["N", 0.8333, 1.0, 0.4856], ["N", 0.6667, 0.1667, 0.4856], ["N", 0.8333, 0.5, 0.4856], ["N", 0.0, 0.8333, 0.4856], ["N", 1.0, 0.3333, 0.4856], ["Ga", 0.1667, 0.6667, 0.4428], ["Ga", 0.3333, 1.0, 0.4428], ["Ga", 0.1667, 0.1667, 0.4428], ["Ga", 0.3333, 0.5, 0.4428], ["Ga", 0.5, 0.8333, 0.4428], ["Ga", 0.5, 0.3333, 0.4428], ["Ga", 0.6667, 0.6667, 0.4428], ["Ga", 0.8333, 1.0, 0.4428], ["Ga", 0.6667, 0.1667, 0.4428], ["Ga", 0.8333, 0.5, 0.4428], ["Ga", 0.0, 0.8333, 0.4428], ["Ga", 1.0, 0.3333, 0.4428], ["N", 0.0, 0.5, 0.4288], ["N", 0.1667, 0.8333, 0.4288], ["N", 0.0, 0.0, 0.4288], ["N", 0.1667, 0.3333, 0.4288], ["N", 0.3333, 0.6667, 0.4288], ["N", 0.3333, 0.1667, 0.4288], ["N", 0.5, 0.5, 0.4288], ["N", 0.6667, 0.8333, 0.4288], ["N", 0.5, 0.0, 0.4288], ["N", 0.6667, 0.3333, 0.4288], ["N", 0.8333, 0.6667, 0.4288], ["N", 0.8333, 0.1667, 0.4288], ["Ga", 0.0, 0.5, 0.3861], ["Ga", 0.1667, 0.8333, 0.3861], ["Ga", 0.0, 0.0, 0.3861], ["Ga", 0.1667, 0.3333, 0.3861], ["Ga", 0.3333, 0.6667, 0.3861], ["Ga", 0.3333, 0.1667, 0.3861], ["Ga", 0.5, 0.5, 0.3861], ["Ga", 0.6667, 0.8333, 0.3861], ["Ga", 0.5, 0.0, 0.3861], ["Ga", 0.6667, 0.3333, 0.3861], ["Ga", 0.8333, 0.6667, 0.3861], ["Ga", 0.8333, 0.1667, 0.3861], ["N", 0.1667, 0.6667, 0.3721], ["N", 0.3333, 1.0, 0.3721], ["N", 0.1667, 0.1667, 0.3721], ["N", 0.3333, 0.5, 0.3721], ["N", 0.5, 0.8333, 0.3721], ["N", 0.5, 0.3333, 0.3721], ["N", 0.6667, 0.6667, 0.3721], ["N", 0.8333, 1.0, 0.3721], ["N", 0.6667, 0.1667, 0.3721], ["N", 0.8333, 0.5, 0.3721], ["N", 0.0, 0.8333, 0.3721], ["N", 1.0, 0.3333, 0.3721], ["H", 0.3333, 1.0, 0.3498], ["H", 0.1667, 0.1667, 0.3498], ["H", 0.3333, 0.5, 0.3498], ["H", 0.5, 0.8333, 0.3498], ["H", 0.6667, 0.6667, 0.3498], ["H", 0.6667, 0.1667, 0.3498], ["H", 0.8333, 0.5, 0.3498], ["H", 0.0, 0.8333, 0.3498], ["H", 1.0, 0.3333, 0.3498], ["Ga", 0.0001, 0.5006, 0.0011], ["Ga", 0.1658, 0.8352, 0.0009], ["Ga", 0.0, 0.0002, 0.0025], ["Ga", 0.1673, 0.3363, 0.0001], ["Ga", 0.3346, 0.6653, 0.9992], ["Ga", 0.3389, 0.1685, 0.0005], ["Ga", 0.5056, 0.5026, 0.9997], ["Ga", 0.669, 0.8352, 0.0005], ["Ga", 0.4929, 0.9937, 0.9981], ["Ga", 0.6676, 0.3378, 0.9996], ["Ga", 0.8361, 0.6696, 0.9997], ["Ga", 0.8332, 0.1669, 0.0014], ["N", 0.1691, 0.6687, 0.0133], ["N", 0.3326, 0.999, 0.0144], ["N", 0.1698, 0.1697, 0.013], ["N", 0.3361, 0.5006, 0.0135], ["N", 0.5005, 0.8329, 0.0131], ["N", 0.5012, 0.3361, 0.0149], ["N", 0.6705, 0.67, 0.0147], ["N", 0.8329, 0.0017, 0.015], ["N", 0.6623, 0.164, 0.0121], ["N", 0.8354, 0.5038, 0.0141], ["N", 0.0001, 0.8334, 0.0153], ["N", 0.0002, 0.3331, 0.015], ["Ga", 0.1673, 0.6671, 0.0564], ["Ga", 0.3335, 0.9999, 0.0568], ["Ga", 0.1678, 0.1678, 0.0564], ["Ga", 0.3343, 0.5003, 0.0563], ["Ga", 0.5001, 0.8335, 0.0562], ["Ga", 0.5003, 0.3342, 0.0568], ["Ga", 0.6673, 0.6669, 0.0568], ["Ga", 0.8327, 0.9999, 0.0573], ["Ga", 0.6653, 0.1661, 0.0559], ["Ga", 0.8333, 0.5008, 0.0566], ["Ga", 0.9995, 0.8324, 0.0573], ["Ga", 0.0002, 0.3333, 0.0572], ["N", 0.0, 0.5, 0.0707], ["N", 0.1667, 0.8333, 0.0707], ["N", 0.0, 0.0, 0.0707], ["N", 0.1667, 0.3333, 0.0707], ["N", 0.3333, 0.6667, 0.0707], ["N", 0.3333, 0.1667, 0.0707], ["N", 0.5, 0.5, 0.0707], ["N", 0.6667, 0.8333, 0.0707], ["N", 0.5, 0.0, 0.0707], ["N", 0.6667, 0.3333, 0.0707], ["N", 0.8333, 0.6667, 0.0707], ["N", 0.8333, 0.1667, 0.0707], ["Ga", 0.0, 0.5, 0.1135], ["Ga", 0.1667, 0.8333, 0.1135], ["Ga", 0.0, 0.0, 0.1135], ["Ga", 0.1667, 0.3333, 0.1135], ["Ga", 0.3333, 0.6667, 0.1135], ["Ga", 0.3333, 0.1667, 0.1135], ["Ga", 0.5, 0.5, 0.1135], ["Ga", 0.6667, 0.8333, 0.1135], ["Ga", 0.5, 0.0, 0.1135], ["Ga", 0.6667, 0.3333, 0.1135], ["Ga", 0.8333, 0.6667, 0.1135], ["Ga", 0.8333, 0.1667, 0.1135], ["N", 0.1667, 0.6667, 0.1275], ["N", 0.3333, 1.0, 0.1275], ["N", 0.1667, 0.1667, 0.1275], ["N", 0.3333, 0.5, 0.1275], ["N", 0.5, 0.8333, 0.1275], ["N", 0.5, 0.3333, 0.1275], ["N", 0.6667, 0.6667, 0.1275], ["N", 0.8333, 1.0, 0.1275], ["N", 0.6667, 0.1667, 0.1275], ["N", 0.8333, 0.5, 0.1275], ["N", 0.0, 0.8333, 0.1275], ["N", 1.0, 0.3333, 0.1275], ["Ga", 0.1667, 0.6667, 0.1702], ["Ga", 0.3333, 1.0, 0.1702], ["Ga", 0.1667, 0.1667, 0.1702], ["Ga", 0.3333, 0.5, 0.1702], ["Ga", 0.5, 0.8333, 0.1702], ["Ga", 0.5, 0.3333, 0.1702], ["Ga", 0.6667, 0.6667, 0.1702], ["Ga", 0.8333, 1.0, 0.1702], ["Ga", 0.6667, 0.1667, 0.1702], ["Ga", 0.8333, 0.5, 0.1702], ["Ga", 0.0, 0.8333, 0.1702], ["Ga", 1.0, 0.3333, 0.1702], ["N", 0.0, 0.5, 0.1842], ["N", 0.1667, 0.8333, 0.1842], ["N", 0.0, 0.0, 0.1842], ["N", 0.1667, 0.3333, 0.1842], ["N", 0.3333, 0.6667, 0.1842], ["N", 0.3333, 0.1667, 0.1842], ["N", 0.5, 0.5, 0.1842], ["N", 0.6667, 0.8333, 0.1842], ["N", 0.5, 0.0, 0.1842], ["N", 0.6667, 0.3333, 0.1842], ["N", 0.8333, 0.6667, 0.1842], ["N", 0.8333, 0.1667, 0.1842], ["Ga", 0.0, 0.5, 0.227], ["Ga", 0.1667, 0.8333, 0.227], ["Ga", 0.0, 0.0, 0.227], ["Ga", 0.1667, 0.3333, 0.227], ["Ga", 0.3333, 0.6667, 0.227], ["Ga", 0.3333, 0.1667, 0.227], ["Ga", 0.5, 0.5, 0.227], ["Ga", 0.6667, 0.8333, 0.227], ["Ga", 0.5, 0.0, 0.227], ["Ga", 0.6667, 0.3333, 0.227], ["Ga", 0.8333, 0.6667, 0.227], ["Ga", 0.8333, 0.1667, 0.227], ["N", 0.1667, 0.6667, 0.241], ["N", 0.3333, 1.0, 0.241], ["N", 0.1667, 0.1667, 0.241], ["N", 0.3333, 0.5, 0.241], ["N", 0.5, 0.8333, 0.241], ["N", 0.5, 0.3333, 0.241], ["N", 0.6667, 0.6667, 0.241], ["N", 0.8333, 1.0, 0.241], ["N", 0.6667, 0.1667, 0.241], ["N", 0.8333, 0.5, 0.241], ["N", 0.0, 0.8333, 0.241], ["N", 1.0, 0.3333, 0.241], ["H", 0.3333, 1.0, 0.2633], ["H", 0.1667, 0.1667, 0.2633], ["H", 0.3333, 0.5, 0.2633], ["H", 0.5, 0.8333, 0.2633], ["H", 0.6667, 0.6667, 0.2633], ["H", 0.6667, 0.1667, 0.2633], ["H", 0.8333, 0.5, 0.2633], ["H", 0.0, 0.8333, 0.2633], ["H", 1.0, 0.3333, 0.2633], ["O", 0.9362, 0.5421, 0.7016], ["O", 0.8212, 0.2211, 0.6498], ["O", 0.1343, 0.8431, 0.9609], ["O", 0.9468, 0.6773, 0.7784], ["O", 0.1126, 0.1279, 0.6985], ["Ta", 0.581, 0.1124, 0.836], ["Ta", 0.1924, 0.5635, 0.8278], ["Be", 0.4248, 0.0737, 0.9439], ["O", 0.0794, 0.4226, 0.7484], ["O", 0.7028, 0.6176, 0.7527], ["O", 0.7046, 0.3978, 0.8028], ["O", 0.3344, 0.6597, 0.9584], ["Be", 0.9721, 0.1342, 0.7071], ["Ta", 0.5197, 0.3313, 0.9335], ["O", 0.707, 0.5949, 0.8283], ["O", 0.3793, 0.1695, 0.9616], ["O", 0.195, 0.0307, 0.8234], ["Be", 0.5769, 0.0391, 0.7786], ["O", 0.2669, 0.4749, 0.6979], ["O", 0.9944, 0.976, 0.6517], ["O", 0.6937, 0.4751, 0.7092], ["O", 0.4401, 0.9514, 0.9581], ["Ta", 0.6825, 0.5628, 0.676], ["O", 0.6566, 0.034, 0.8078], ["Ta", 0.8849, 0.2697, 0.7439], ["O", 0.2732, 0.7237, 0.8064], ["O", 0.9242, 0.2214, 0.7875], ["O", 0.4959, 0.1676, 0.917], ["O", 0.3873, 0.3652, 0.9156], ["O", 0.4058, 0.3194, 0.8017], ["Be", 0.266, 0.3288, 0.8], ["Be", 0.1069, 0.3532, 0.8848], ["Be", 0.5106, 0.8018, 0.7502], ["O", 0.0333, 0.4999, 0.6528], ["Be", 0.6103, 0.6616, 0.7363], ["O", 0.9841, 0.2191, 0.9052], ["O", 0.8524, 0.4902, 0.8582], ["Be", 0.7201, 0.3292, 0.7758], ["Ta", 0.8449, 0.5158, 0.8978], ["O", 0.1367, 0.2789, 0.6529], ["Ta", 0.0084, 0.8521, 0.9362], ["O", 0.4004, 0.6357, 0.7481], ["Be", 0.309, 0.8154, 0.7773], ["O", 0.161, 0.3671, 0.9596], ["Be", 0.1378, 0.3577, 0.681], ["O", 0.1942, 0.7009, 0.7535], ["Be", 0.2646, 0.6318, 0.8962], ["O", 0.4486, 0.4305, 0.8585], ["O", 0.6654, 0.3597, 0.9609], ["Ta", 0.2943, 0.1517, 0.7046], ["Be", 0.3856, 0.8049, 0.9418], ["O", 0.0609, 0.4154, 0.8595], ["Ta", 0.6743, 0.8511, 0.6941], ["O", 0.522, 0.4978, 0.6528], ["Be", 0.0573, 0.927, 0.8377], ["Ta", 0.553, 0.4074, 0.8302], ["O", 0.8323, 0.6998, 0.9584], ["Be", 0.6769, 0.6764, 0.9555], ["O", 0.4673, 0.8962, 0.7656], ["O", 0.547, 0.53, 0.9604], ["O", 0.9692, 0.7027, 0.9084], ["O", 0.1589, 0.1893, 0.7854], ["Be", 0.3463, 0.3546, 0.8837], ["O", 0.4872, 0.9648, 0.8609], ["O", 0.1368, 0.0028, 0.9102], ["O", 0.4657, 0.1005, 0.8016], ["Ta", 0.3691, 0.8793, 0.6762], ["Be", 0.1239, 0.1275, 0.6621], ["O", 0.7923, 0.2323, 0.8388], ["Be", 0.1672, 0.6449, 0.6615], ["O", 0.6556, 0.8173, 0.6532], ["O", 0.8428, 0.6834, 0.6496], ["O", 0.3589, 0.7819, 0.9088], ["O", 0.879, 0.9336, 0.9153], ["O", 0.3247, 0.695, 0.6519], ["Be", 0.8094, 0.1609, 0.8103], ["O", 0.2006, 0.6843, 0.6977], ["O", 0.8587, 0.1669, 0.9605], ["Ta", 0.8572, 0.3573, 0.6771], ["O", 0.2748, 0.1379, 0.6567], ["Be", 0.2571, 0.5115, 0.9432], ["O", 0.3373, 0.0013, 0.6995], ["O", 0.1864, 0.264, 0.8777], ["O", 0.5562, 0.6121, 0.7028], ["O", 0.9965, 0.5067, 0.8171], ["O", 0.7652, 0.2532, 0.7109], ["Ta", 0.2876, 0.0938, 0.7885], ["Be", 0.0221, 0.1735, 0.7735], ["Ta", 0.9795, 0.3272, 0.9395], ["O", 0.6493, 0.8186, 0.738], ["O", 0.4899, 0.005, 0.6499], ["O", 0.2521, 0.4518, 0.8109], ["O", 0.6901, 0.8277, 0.96], ["Be", 0.0644, 0.6871, 0.7052], ["O", 0.8425, 0.4317, 0.7554], ["Be", 0.4096, 0.4775, 0.6958], ["O", 0.9959, 0.3008, 0.6978], ["Ta", 0.0369, 0.0782, 0.891], ["O", 0.9907, 0.4757, 0.9617], ["O", 0.9544, 0.1397, 0.7417], ["Ta", 0.2297, 0.5771, 0.731], ["Ta", 0.8814, 0.6026, 0.8164], ["O", 0.2197, 0.9083, 0.7757], ["O", 0.5601, 0.2625, 0.8513], ["O", 0.805, 0.7652, 0.6934], ["Be", 0.9195, 0.3883, 0.8451], ["O", 0.8244, 0.0236, 0.6948], ["O", 0.2948, 0.6694, 0.8632], ["Be", 0.0994, 0.7736, 0.7597], ["O", 0.9835, 0.99, 0.8563], ["O", 0.6668, 0.4711, 0.9065], ["Be", 0.3937, 0.8256, 0.876], ["O", 0.9934, 0.768, 0.835], ["Ta", 0.8418, 0.5882, 0.738], ["Be", 0.8329, 0.9463, 0.9469], ["O", 0.3023, 0.1421, 0.7455], ["O", 0.7179, 0.3992, 0.6559], ["O", 0.4105, 0.339, 0.701], ["O", 0.1865, 0.4886, 0.9119], ["O", 0.4986, 0.855, 0.6989], ["O", 0.977, 0.9818, 0.9628], ["O", 0.1729, 0.7991, 0.6545], ["Be", 0.9009, 0.831, 0.6652], ["O", 0.6926, 0.1858, 0.7643], ["O", 0.8756, 0.3788, 0.9123], ["O", 0.0219, 0.7605, 0.7285]]}, "definitions": "The barrier for holes is the channel's valence edge less the insulator's, and that for electrons is the insulator's conduction edge less the channel's. By our own rule, the glass's valence edge passes over one filled level for every 20 anions, which in oxides usually puts it 0.2 to 0.7 eV under the highest, and with nitrogen can put it further. Its conduction edge passes over up to as many empty levels that are spread over fewer than ten atoms.", "run_times": ["r²SCAN and HSE06 on the channel's crystal (4 atoms): 11 s on 16 vCPUs (Intel Xeon).", "melt, quench and vibrations of the glass with PET-MAD, 6 runs (117 atoms): 2,863 to 4,003 s each on 4 vCPUs (AMD EPYC).", "r²SCAN relaxation of the glass in the DFT code, 6 runs (117 atoms): 340 to 501 s each on 16 vCPUs (AMD EPYC, Intel Xeon).", "levels of the glass in the DFT code, once with HSE06 and twice with dielectric-dependent PBE0, 6 runs (117 atoms): 192 to 860 s each on 16 vCPUs (AMD EPYC, Intel Xeon).", "melt and quench of the insulator on the channel with PET-MAD, 10 runs (294 atoms): 1,228 to 2,573 s each on 16 vCPUs (AMD EPYC).", "r²SCAN relaxation of the stack in the DFT code, 10 runs (384 atoms): 313 to 788 s each on 16 vCPUs (AMD EPYC, Intel Xeon)."]}